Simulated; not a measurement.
{"formula": "C20H20F6O4PS12", "space_group": "P-1", "property": "relaxed structure and formation energy", "method": {"name": "r²SCAN+rVV10", "program": "dft", "known_error": "On molecular and organic crystals with hydrogen in our tests, none with a Hubbard U, it put 14 formation energies 0.1 eV per atom below their measured enthalpies, and made volumes 5% too small, on average. Its competing phases and elements may have used any of our builds. Put on one zero, their energies agreed within 0.13 meV per atom in nine of ten, but about one magnetic run in fifty ended in another state."}, "notes": ["The hull is built from a list of measured and predicted phases of these elements, in the same method. Most of those were relaxed by a learned potential and then loosely by DFT, which in a few left the potential's cell as it was.", "The states at the Fermi level are averaged over about 0.1 eV.", "The formation energy leaves out zero-point energy, which matters with so much hydrogen.", "The cohesive energy is relative to free atoms, and not to free molecules.", "An organic compound can lie far above the hull and still keep, since its bonds change only over high barriers.", "The groups are judged by their atoms' distances, and leave out bonds to metals.", "A label such as C1 counts that element's sites, in the structure's order.", "Our list of phases has no other structure of this formula, so none was compared."], "values": {"formation_energy_eV_per_atom": -0.379, "energy_above_hull_meV_per_atom": 219, "cohesive_energy_eV_per_atom": 4.48, "band_gap_eV": 0.0, "states_at_fermi_level_per_eV_per_atom": 0.09, "unenhanced_sommerfeld_coefficient_mJ_per_K2_per_mol_of_atoms": 0.21, "density_g_per_cm3": 1.94, "volume_Å3_per_atom": 11.58, "magnetic_order": "none", "covalent_groups_of_non_metals_per_formula_unit": {"C10H10O2S6": 2, "PF6": 1}, "dimensions_of_bonding": 0, "is_polar": false, "nearest_neighbours_Å": {"C–H": 1.09, "C–C": 1.36, "C–O": 1.39, "P–F": 1.62, "C–S": 1.73}, "neighbours": {"C1 and C8": "2 H at 1.09 Å (109° apart), 1 O at 1.44 Å and 1 C at 1.50 Å (O–C–C 109 to 110°)", "C2 and C7": "1 H at 1.09 to 1.10 Å, 1 O at 1.39 to 1.40 Å, 1 C at 1.53 Å (O–C–C 112°) and 1 S at 1.80 to 1.88 Å", "C3 and C5": "2 H at 1.09 Å (110° apart), 1 C at 1.52 Å and 1 S at 1.81 to 1.82 Å (C–C–S 108°)", "C4, C6, C9 and C10": "1 C at 1.36 to 1.37 Å and 2 S at 1.73 to 1.75 Å", "H1, H2, H3, H4, H5, H6, H7, H8, H9 and H10": "1 C at 1.09 to 1.10 Å", "P": "6 F at 1.62 Å", "O1 and O2": "2 C at 1.39 to 1.44 Å (109 to 114° apart)", "S1, S2, S3, S4, S5 and S6": "2 C at 1.73 to 1.88 Å (95 to 106° apart)", "F1, F2 and F3": "1 P at 1.62 Å"}, "lowest_mixture_of_other_formulas": [{"formula": "C", "share_of_atoms": 0.274}, {"formula": "CH4", "space_group": "I-43m", "share_of_atoms": 0.218, "formation_energy_eV_per_atom": -0.258, "structure_is_from": "the Materials Project"}, {"formula": "S", "share_of_atoms": 0.191}, {"formula": "(H3O)F", "space_group": "Pnma", "share_of_atoms": 0.15, "formation_energy_eV_per_atom": -1.363, "structure_is_from": "the Materials Project"}, {"formula": "(H3O)PF6", "space_group": "P-1", "share_of_atoms": 0.119, "formation_energy_eV_per_atom": -2.203, "structure_is_by_analogy": true}, {"formula": "(H3PO4)2·H2O", "space_group": "P2_1/c", "share_of_atoms": 0.048, "formation_energy_eV_per_atom": -1.559, "structure_is_from": "the Materials Project"}], "energy_above_that_mixture_meV_per_atom": 219}, "measured": ["Measured at an unlisted temperature: a = 5.781 Å, b = 9.220 Å, c = 15.784 Å, α = 101.22°, β = 98.47° and γ = 107.27° (Journal of the American Chemical Society, 2002; COD 4114593). The relaxed volume is 5.1% smaller. In the measured cell, the relaxed fractional coordinates put every atom but H within 0.25 Å of its measured place, and every H within 0.53 Å. A measured place of H is often rough, above all where it was found with X-rays, which hardly see H and put it too near the atom that it is bonded to. One P atom's 6 nearest F in the measured crystal lie at a mean of 1.57 Å, and in the relaxed one the same atoms lie at a mean of 1.62 Å. Either the calculation or the measurement may be at fault, since published coordinates are often much less sure than the cell.", "Measured: volume 12.20 Å³/atom (293 K, diffraction)."], "structure": {"cell": {"a": 5.662, "b": 8.867, "c": 15.851, "alpha": 101.98, "beta": 97.56, "gamma": 106.81}, "sites": [["C", "2i", 0.2915, 0.6058, 0.093], ["C", "2i", 0.3202, 0.4289, 0.1796], ["C", "2i", 0.3444, 0.9613, 0.2574], ["C", "2i", 0.3751, 0.369, 0.6416], ["C", "2i", 0.3702, 0.9733, 0.7257], ["C", "2i", 0.3938, 0.527, 0.3569], ["C", "2i", 0.3991, 0.5342, 0.8206], ["C", "2i", 0.4292, 0.3431, 0.903], ["C", "2i", 0.496, 0.162, 0.4158], ["C", "2i", 0.4956, 0.2539, 0.4964], ["H", "2i", 0.1919, 0.5007, 0.0369], ["H", "2i", 0.2209, 0.3244, 0.1229], ["H", "2i", 0.2174, 0.7045, 0.0877], ["H", "2i", 0.2568, 1.0273, 0.2194], ["H", "2i", 0.2852, 0.0572, 0.7028], ["H", "2i", 0.274, 0.8313, 0.225], ["H", "2i", 0.3289, 0.2356, 0.8483], ["H", "2i", 0.3489, 0.6452, 0.8261], ["H", "2i", 0.3037, 0.9475, 0.7845], ["H", "2i", 0.384, 0.3167, 0.964], ["P", "1a", 0, 0, 0], ["O", "2i", 0.2405, 0.5629, 0.1732], ["O", "2i", 0.3359, 0.4743, 0.892], ["S", "2i", 0.1854, 0.3856, 0.718], ["S", "2i", 0.2249, 0.3553, 0.2714], ["S", "2i", 0.2527, 0.9811, 0.3636], ["S", "2i", 0.246, 0.2016, 0.5499], ["S", "2i", 0.2521, 0.5748, 0.4453], ["S", "2i", 0.2632, 0.7819, 0.6405], ["F", "2i", 0.0271, 0.8274, 0.0099], ["F", "2i", 0.0714, 0.967, 0.9034], ["F", "2i", 0.2945, 0.0903, 0.0451]], "relaxed_in": "r²SCAN+rVV10", "before_relaxation": {"source": "a measured one from the Crystallography Open Database", "space_group": "P-1", "cell": {"a": 5.781, "b": 9.22, "c": 15.784, "alpha": 101.22, "beta": 98.47, "gamma": 107.27}, "sites": [["C", "2i", 0.2904, 0.61, 0.0959], ["C", "2i", 0.3168, 0.4372, 0.1817], ["C", "2i", 0.3498, 0.959, 0.2626], ["C", "2i", 0.3772, 0.3679, 0.6392], ["C", "2i", 0.3945, 0.956, 0.7291], ["C", "2i", 0.3954, 0.5325, 0.3596], ["C", "2i", 0.4077, 0.5265, 0.818], ["C", "2i", 0.4412, 0.3419, 0.9], ["C", "2i", 0.4912, 0.1638, 0.4154], ["C", "2i", 0.4925, 0.2536, 0.4954], ["H", "2i", 0.2038, 0.5219, 0.0451], ["H", "2i", 0.2251, 0.3534, 0.1283], ["H", "2i", 0.2311, 0.696, 0.0894], ["H", "2i", 0.2508, 0.9889, 0.2184], ["H", "2i", 0.3002, 0.0262, 0.7237], ["H", "2i", 0.3218, 0.8478, 0.2416], ["H", "2i", 0.356, 0.251, 0.8505], ["H", "2i", 0.3735, 0.6255, 0.824], ["H", "2i", 0.3748, 0.9224, 0.7829], ["H", "2i", 0.408, 0.3124, 0.9538], ["P", "1a", 0, 0, 0], ["O", "2i", 0.2401, 0.5656, 0.1759], ["O", "2i", 0.3477, 0.4676, 0.8895], ["S", "2i", 0.1937, 0.3861, 0.7152], ["S", "2i", 0.2282, 0.3659, 0.2742], ["S", "2i", 0.2478, 0.9916, 0.363], ["S", "2i", 0.2502, 0.2041, 0.5494], ["S", "2i", 0.2577, 0.5803, 0.4467], ["S", "2i", 0.2672, 0.7891, 0.6378], ["F", "2i", 0.0375, 0.8451, 0.0151], ["F", "2i", 0.0738, 0.9677, 0.9077], ["F", "2i", 0.2795, 0.0983, 0.0468]]}}, "notes_on_the_results": {"notes": ["DFT reaches this structure both by itself and after a learned potential has taken the relaxation's first steps. No distortion of lower symmetry was looked for, except any that an order of spins or orbitals brings, so the crystal may be unstable against one.", "Its volume ends 5% smaller than in the measured structure from which it began. The calculation leaves out thermal and zero-point expansion.", "The strongest bonds, judged by their lengths, form separate C₁₀H₁₀O₂S₆ and PF₆ groups, and the shortest contact between those is H–H at 2.17 Å. That joins two of one kind of part, and not parts of different kinds. Between atoms other than H it is C–F at 3.18 Å.", "The formation energy is relative to graphite, H₂ molecules, black P (measured enthalpies usually start from red P or else from white P, which lies higher), O₂ molecules, orthorhombic S₈ and F₂ molecules.", "No moments survive from a start with parallel spins.", "Its Fermi level lies about 0.6 eV above a gap of about 0.7 eV, with 3 electrons between them for every 63 atoms, and about 0.2 eV below a gap of about 1.8 eV, with 1 hole between them for every 63 atoms. A functional without exact exchange, or a high symmetry, can spread out a carrier that the real crystal traps."]}, "run_times": {"relaxation_and_ground_state": ["The learned potential PET-MAD, first guess at the structure, which DFT may not use (63 atoms): 40 s on 4 vCPUs (Intel Xeon).", "r²SCAN+rVV10 single point, 2 runs (63 atoms, spin-polarised): 69 s (18 k-points) and 2.5 min (16 k-points) on 4 vCPUs (Intel Xeon).", "r²SCAN+rVV10 single point, 2 runs (63 atoms, 56 k-points, light settings): 3 s and 4 s (spin-polarised) on one H100 GPU.", "r²SCAN+rVV10 single point (63 atoms, 144 k-points, spin-polarised): 2.3 min on 16 vCPUs (Intel Xeon).", "r²SCAN+rVV10 relaxation, 3 runs (63 atoms, spin-polarised): from 97 s (24 k-points, 10 steps) to 11 min (48 k-points, 22 steps) on 16 vCPUs, summing to 18 min.", "r²SCAN+rVV10 relaxation, 2 runs (63 atoms): 6 s (144 k-points, 2 steps) and 9 s (64 k-points, 8 steps) on one H100 GPU.", "r²SCAN+rVV10 single point with band energies (63 atoms, 80 k-points, bands at 164 k-points): 54 s on 16 vCPUs (AMD EPYC).", "Together these used 6.0 vCPU-hours and 22 s of an H100."]}}